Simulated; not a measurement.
{"formula": "ZnInPS", "space_group": "R3m", "property": "point defect", "of": {"defect": "V on Zn's site"}, "method": {"name": "r²SCAN supercell at one k-point, searched from several starting structures in PBEsol, corrected for its size, and set against HSE06's band edges", "program": "VASP 6.6.1, with our DFT code for the band edges and the permittivity, and pydefect 0.10.1 for the correction", "known_error": "Twenty-nine levels of Ti to Cu, nearly all in tetrahedral semiconductors, were 0.2 eV from measured ones on average, but both in gaps of over 3.5 eV were 0.8 too high; formation energies were 0.5 eV off for Schottky and Frenkel pairs, nearly all in halides, and a like calculation of neutral oxygen vacancies was 0.8 eV off."}, "notes": ["Charges from +3 to −3 were calculated, in a supercell of 48 atoms whose images lie 10.6 Å apart. There, at one mean-value k-point, away from Γ, VASP relaxed 41 defect structures with PBEsol, and then, with r²SCAN, the best at each charge that the defect held. A relaxation stops, often at its first step in the second functional, once it is predicted to gain under 4 meV more in the first or 8 meV in the second, and that gain is counted. One that runs out of steps may have up to 50 meV left. The size correction (after Kumagai and Oba) uses a static permittivity of 10.3 to 11.5 by axis.", "Where V has a partly filled d or f shell, its levels are less sure, since r²SCAN misplaces such a shell.", "Only the nearest neighbours are listed, so longer bonds may be left out.", "The remaining notes are on the crystal's structure and ground state.", "The gap in r²SCAN is typically 20 to 30% too narrow, by our tests."], "caution": "Some of these results are doubtful; see the notes after them.", "values": {"host_band_gap_eV": 1.69, "stable_charges": [1, 0], "transition_levels": [{"charges": "+1/0", "above_valence_band_eV": 0.76, "below_conduction_band_eV": 0.94}], "formation_energy_with_fermi_level_at_valence_band_top_eV": {"+1": 0.34, "0": 1.1, "-1": 3.26}, "formation_energy_with_fermi_level_in_mid_gap_eV": 1.1, "growth_for_these_energies": {"favours_the_defect": "most", "chemical_potentials_from_elements_at_0_K_eV": {"V": -1.08, "Zn": -0.41}, "in_equilibrium_with": ["the phases into which the crystal would decompose, in its place", "solid ZnS from the Materials Project", "solid VS from the Materials Project"]}, "unpaired_electrons": {"+1": 2, "0": 3}, "capture_of_a_carrier": {"charge_before": 1, "captures": "electron", "zero_phonon_line_eV": 0.94, "relaxation_energy_eV": 0.36, "mean_phonon_energy_meV": 27, "huang_rhys_factor": 13.1, "classical_barrier_to_nonradiative_capture_eV": 0.23, "emission_peak_if_radiative_eV": 0.58, "emission_width_at_300_K_eV": 0.33}}, "structure": {"cell": {"a": 4.033, "c": 19.538}, "sites": [["Zn", "3a", 0, 0, 0], ["In", "3a", 0, 0, 0.4977], ["P", "3a", 0, 0, 0.1196], ["S", "3a", 0, 0, 0.6279]], "relaxed_in": "r²SCAN", "starting_structure": "a calculated one from the Alexandria database"}, "ground_state": {"method": "r²SCAN", "program": "our DFT code", "energy_above_hull_meV_per_atom": 67, "magnetic_order": "none"}, "notes_on_the_results": {"notes": ["Aligned by the mean electrostatic potential, HSE06's valence-band top lies 0.27 eV below r²SCAN's, and its conduction-band bottom 0.19 eV above r²SCAN's, whose gap is 1.23 eV with the supercell's settings. Unless it is said below, a deep level stays put while those edges move, so its depth changes by that edge's shift.", "No negative state was found to be stable in the gap (though the crossing (0/−1) lies only 0.47 eV inside the conduction band).", "At a charge of +1, with two unpaired electrons and 90% of the atoms' spin on one V, it has 1 P at 2.37 Å and 3 S at 2.39 Å, where Zn had 1 P at 2.34 Å and 3 S at 2.45 Å. At a charge of 0, with three unpaired electrons and 91% of the atoms' spin on one V, it has 1 P at 2.44 Å and 3 S at 2.47 Å, where Zn had 1 P at 2.34 Å and 3 S at 2.45 Å.", "These energies put the crystal 67 meV per atom above its competing phases of other formulas, so it is taken as level with them, which narrows the chemical potentials' range or fixes them.", "At a charge of +1 the defect can capture an electron from the conduction-band bottom, which frees 0.94 eV. The atoms then move, by 2.5 amu^½ Å in mass-weighted distance, and give 0.36 eV to phonons, so the emission peaks at 0.58 eV. Of that relaxation, 0.08 eV is the correction for the cell's size, mostly for the ions' polarisation beyond it. The motion and its forces are only those within the cell. By the forces that set off that motion, the phonons' mean energy is 27 meV, and so the Huang–Rhys factor is 13. That makes the band 0.23 eV wide at half its height in the cold, and 0.33 eV at 300 K. The two states' parabolas cross 0.23 eV up, which is the classical barrier to capture without light. Any error in HSE06's gap passes into these energies. Stiff modes rule the phonons' mean energy, so the Huang–Rhys factor is a lower bound. This isn't the light of a transition within V's own d or f shells, which wasn't calculated. In our tests in GaN, this method's emission peaks were 0.15 to 0.9 eV too low.", "With the Fermi level at the valence-band top, the formation energy is 1.68 eV at a charge of +3, 6.10 eV at −2 and 9.82 eV at −3. By these runs those charges are never stable, and in a larger cell the defect may not keep them.", "No growth is in equilibrium with so unstable a crystal. Its own atoms' chemical potentials are on average 0.07 eV higher than those that are used, and one element's may be many times that, which would shift the formation energies, but not the levels."]}, "run_times": {"this_property": ["Our DFT code, r²SCAN single point (4 atoms, 108 k-points): 3 s on 4 vCPUs (AMD EPYC).", "Our DFT code, HSE06 single point (4 atoms, 196 k-points): 11 s on 16 vCPUs (AMD EPYC).", "Our DFT code, r²SCAN single point with band energies (4 atoms, 196 k-points, bands at 4 k-points): 3 s on 4 vCPUs (AMD EPYC).", "Our DFT code, r²SCAN DFPT Γ-point phonons, permittivity and Born charges with their ground state (4 atoms, 256 k-points, 864-point k-mesh for the density and further k-points of its own for the field's response): 21 s on 16 vCPUs (AMD EPYC).", "pydefect, finite-size charge corrections, 45 runs: 1 to 3 s each on 4 vCPUs, summing to 1.8 min.", "Its runs, timed or not, include those on the perfect crystal, and any on an element, but not those behind its hull of competing phases."]}}